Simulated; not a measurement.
{"formula": "BaAgGa2", "space_group": "R-3m", "property": "relaxed structure and formation energy", "method": {"name": "r²SCAN", "program": "dft", "known_error": "On alloys and other crystals with few anions or none in our tests, it missed measured formation enthalpies by 0.05 eV per atom and volumes by 1.5% on average. Its competing phases and elements may have used any of our builds. Put on one zero, their energies agreed within 0.13 meV per atom in nine of ten, but about one magnetic run in fifty ended in another state."}, "notes": ["A learned potential took the relaxation's first steps, and DFT finished it. No distortion of lower symmetry was looked for, except any that an order of spins or orbitals brings, so the crystal may be unstable against one.", "The hull is built from a list of measured and predicted phases of these elements, in the same method. Most of those were relaxed by a learned potential and then loosely by DFT, which in a few left the potential's cell as it was.", "In our tests the cohesive energies of 22 transition metals missed by 0.4 eV per atom on average, and a compound carries its elements' errors in proportion.", "The states at the Fermi level are averaged over about 0.1 eV.", "The formation energy is relative to bcc Ba, fcc Ag and α-Ga.", "Our list of phases has no other structure of this formula, so none was compared."], "structure": {"cell": {"a": 4.471, "c": 18.124}, "sites": [["Ba", "3a", 0, 0, 0], ["Ag", "3b", 0, 0, 0.5], ["Ga", "6c", 0, 0, 0.2048]], "relaxed_in": "r²SCAN", "before_relaxation": {"source": "a calculated one from the Alexandria database", "space_group": "R-3m", "cell": {"a": 4.531, "c": 18.037}, "sites": [["Ba", "3a", 0, 0, 0], ["Ag", "3b", 0, 0, 0.5], ["Ga", "6c", 0, 0, 0.2059]]}}, "values": {"formation_energy_eV_per_atom": -0.353, "energy_above_hull_meV_per_atom": 85, "cohesive_energy_eV_per_atom": 3.0, "band_gap_eV": 0.0, "states_at_fermi_level_per_eV_per_atom": 0.67, "unenhanced_sommerfeld_coefficient_mJ_per_K2_per_mol_of_atoms": 1.57, "density_g_per_cm3": 6.11, "volume_Å3_per_atom": 26.15, "magnetic_order": "none", "dimensions_of_bonding": 3, "is_polar": false, "nearest_neighbours_Å": {"Ag–Ga": 2.67, "Ba–Ga": 3.48}, "neighbours": {"Ba": "8 Ga (6 at 3.48 and 2 at 3.71 Å) and 6 Ag at 3.97 Å", "Ag": "6 Ga at 2.67 Å and 6 Ba at 3.97 Å", "Ga": "3 Ag at 2.67 Å, 3 Ga at 2.93 Å and 4 Ba (3 at 3.48 and 1 at 3.71 Å)"}, "lowest_mixture_of_other_formulas": [{"formula": "BaGa2", "space_group": "P6/mmm", "share_of_atoms": 0.429, "formation_energy_eV_per_atom": -0.577, "structure_is_from": "the Materials Project"}, {"formula": "BaAgGa3", "space_group": "Cmcm", "share_of_atoms": 0.357, "formation_energy_eV_per_atom": -0.433, "structure_is_by_analogy": true}, {"formula": "BaAg5", "space_group": "P6/mmm", "share_of_atoms": 0.214, "formation_energy_eV_per_atom": -0.164, "structure_is_from": "the Materials Project"}], "energy_above_that_mixture_meV_per_atom": 85}, "notes_on_the_results": {"notes": ["No moments survive from a start with parallel spins."]}, "run_times": {"relaxation_and_ground_state": ["The learned potential PET-MAD, first guess at the structure, which DFT may not use (4 atoms): 17 s on 4 vCPUs (AMD EPYC).", "r²SCAN single point, 3 runs (4 atoms): from 5 s (108 k-points, spin-polarised) to 9 s (320 k-points, spin-polarised, light settings) on 4 vCPUs (AMD EPYC), summing to 20 s.", "r²SCAN relaxation (4 atoms, 500 k-points, 5 steps): 12 s on 4 vCPUs (AMD EPYC).", "r²SCAN relaxation (4 atoms, 2,646 k-points, 5 steps): 13 s on 16 vCPUs (AMD EPYC).", "r²SCAN single point with band energies (4 atoms, 500 k-points, bands at 278 k-points): 11 s on 4 vCPUs (AMD EPYC).", "Together these used 7.5 vCPU-minutes."]}}